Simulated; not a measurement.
{"formula": "CoCl2", "space_group": "R-3m", "property": "a structure, formation energy and energy above competing phases from up to four learned potentials", "method": {"name": "a look by learned potentials, starting from the crystal as relaxed in r²SCAN+U+rVV10 (U = 2.3 eV on Co)", "program": "UPET 0.3.1; MACE 0.3.16; ASE 3.30", "run_in": "the learned potential PET-OMATPES", "as_run": ["Learned potentials relaxed the crystal again, with its symmetry kept, so the structure and all values here come from their relaxations and not from DFT's. They give no moments and no gap. This is PET-OMATPES's structure."], "in_general": "Up to four learned potentials, and not DFT, relax the crystal, its elements and its likeliest competing phases: PET-MAD 1.6 and PET-OMATPES, which learned r²SCAN, and PET-OMat and MACE-MPA-0, which learned PBE. The first that suits it gives the values. None has dispersion or tells magnetic orders apart. For nine in ten dense, nonmagnetic crystals, volume was within 1% of r²SCAN's, and energy above competing phases within 25 meV per atom. ASE relaxes each structure, and our own scripts compare their energies. A gas is taken as a solid, with a fixed correction to r²SCAN's gas in the potentials that learned that functional."}, "notes": ["potential | learned from | space group | volume (Å³ per atom) | formation energy (eV per atom) | height above the lowest mixture (meV per atom) | height above the formula's lowest other listed structure (meV per atom)", "Fixed settings of the potentials' relaxations of a crystal and its competing phases, unless a run says otherwise: BFGS moves the atoms and the cell together, in steps of up to 0.15 Å, until the forces are under 0.003 eV/Å or ten energies in a row lie within 0.04 meV per atom. It stops after 300 steps, or fewer in a cell of over 20 atoms, and has then settled only if its energy moved by under 2 meV per atom in the last fifth of those steps."], "caution": "Some of these results are doubtful; see the notes after them.", "structure": {"cell": {"a": 3.555, "c": 17.177}, "sites": [["Co", "3a", 0, 0, 0], ["Cl", "6c", 0, 0, 0.2559]], "relaxed_in": "r²SCAN+U+rVV10 (U = 2.3 eV on Co)", "starting_structure": "a measured one from the Crystallography Open Database"}, "values": {"volume_in_a_learned_potential_at_its_own_relaxed_structure_in_Å³_per_atom": 21.8, "formation_energy_in_a_learned_potential_at_its_own_relaxed_structures_in_eV_per_atom": -1.017, "energy_above_competing_phases_in_a_learned_potential_at_its_own_relaxed_structures_in_meV_per_atom": -214}, "notes_on_the_results": {"notes": ["Learned potentials relaxed the crystal again, with its symmetry kept, so the structure and all values here come from their relaxations and not from DFT's. They give no moments and no gap. This is PET-OMATPES's structure.", "Relaxed CoCl₂: space group R-3m, 3 atoms in the primitive cell, 21.80 Å³ per atom, 3.30 g/cm³", "{\"group\": \"R-3m\", \"cell\": {\"a\": 3.546, \"c\": 18.023}, \"sites\": [[\"Co\", \"3a\", 0, 0, 0], [\"Cl\", \"6c\", 0, 0, 0.2601]]}", "Neighbours: Co has 6 Cl at 2.44 Å [CoCl₆ octahedron, angles 87 to 93°]. Cl has 3 Co at 2.44 Å. The shortest Co–Co distance is 3.55 Å.", "The strongest bonds, judged by their lengths, form layers, and the shortest contact between those is Cl–Cl at 3.94 Å.", "PET-OMATPES | r²SCAN | R-3m | 21.80 | −1.017 | −214 | 0", "MACE-MPA-0 | PBE | R-3m | 23.93 | −0.543 | −50 | 1", "Each potential's energies are on its own scale. It relaxed the elements too, and the listed phases that were likeliest to compete: 3 compounds of other formulas and 2 other structures of this formula. In PET-OMATPES the energy above these competing phases is −214 meV per atom, which is the height above the mixture. The crystal lies within 5 meV per atom of the lowest other listed structure in that potential, which counts as a tie.", "PET-MAD is left out, since it learned from calculations without spin. PET-OMat gave no structure, since the crystal's parts lie further apart than it can feel. Given the above, the following numbers count as no result, and can be far off. PET-MAD gave a volume of 18.82 Å³ per atom, a formation energy of −0.764 eV per atom, a height of 87 meV per atom above the lowest mixture and a height of −5 meV per atom above the formula's lowest other listed structure. PET-OMat, which ended with a gap too wide for it to feel across, gave a volume of 23.57 Å³ per atom, a formation energy of −0.564 eV per atom, a height of −18 meV per atom above the lowest mixture and a height of −2 meV per atom above the formula's lowest other listed structure.", "In PET-OMATPES and PET-MAD, the lowest mixture is 89% CoCl₃ (structure by analogy, space group C2/m) and 11% elemental Co (space group P6_3/mmc), by atoms. In MACE-MPA-0 and PET-OMat, it is 89% CoCl₃ (structure by analogy, space group P312) and 11% elemental Co (space group P6_3/mmc), by atoms. In each potential, the formula's lowest other listed structure is CoCl₂ (from the Materials Project, space group P-3m1).", "PET-OMATPES learned plain r²SCAN, with no Hubbard U and no fitted references, so its energies aren't on the scale of a ground state in r²SCAN+U+rVV10. This crystal's bonds form no network in three dimensions. If its parts are held together only weakly, the volume can be far off, since the energy then changes little with the gaps between them and no potential has dispersion.", "Relaxing the crystal took 12 steps in PET-OMATPES and 15 steps in MACE-MPA-0."], "on_the_method": {"caveats": ["PET-OMATPES learned plain r²SCAN, with no Hubbard U and no fitted references, so its energies aren't on the scale of a ground state in r²SCAN+U+rVV10. This crystal's bonds form no network in three dimensions. If its parts are held together only weakly, the volume can be far off, since the energy then changes little with the gaps between them and no potential has dispersion."]}}, "run_times": {"this_calculation": ["The learned potentials MACE-MPA-0, PET-MAD, PET-OMat and PET-OMATPES, relaxation in each, 10 runs: from 15 s (2 atoms) to 33 s (24 atoms) on 4 vCPUs (AMD EPYC), summing to 4.0 min."]}}